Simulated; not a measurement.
{"formula": "Ba2ZnGa5", "space_group": "Cmcm", "property": "relaxed structure and formation energy", "method": {"name": "r²SCAN", "program": "dft", "known_error": "On alloys and other crystals with few anions or none in our tests, it missed measured formation enthalpies by 0.05 eV per atom and volumes by 1.5% on average. Its competing phases and elements may have used any of our builds. Put on one zero, their energies agreed within 0.13 meV per atom in nine of ten, but about one magnetic run in fifty ended in another state."}, "notes": ["A learned potential took the relaxation's first steps, and DFT finished it. No distortion of lower symmetry was looked for, except any that an order of spins or orbitals brings, so the crystal may be unstable against one.", "The hull is built from a list of measured and predicted phases of these elements, in the same method. Most of those were relaxed by a learned potential and then loosely by DFT, which in a few left the potential's cell as it was.", "The states at the Fermi level are averaged over about 0.1 eV.", "A label such as Ba1 counts that element's sites, in the structure's order.", "The formation energy is relative to bcc Ba, hcp Zn and α-Ga.", "Our list of phases has no other structure of this formula, so none was compared."], "values": {"formation_energy_eV_per_atom": -0.445, "energy_above_hull_meV_per_atom": 59, "cohesive_energy_eV_per_atom": 2.91, "band_gap_eV": 0.0, "states_at_fermi_level_per_eV_per_atom": 0.27, "unenhanced_sommerfeld_coefficient_mJ_per_K2_per_mol_of_atoms": 0.63, "density_g_per_cm3": 5.63, "volume_Å3_per_atom": 25.4, "magnetic_order": "none", "dimensions_of_bonding": 3, "is_polar": false, "nearest_neighbours_Å": {"Ga–Ga": 2.49, "Zn–Ga": 2.54, "Ba–Ga": 3.47}, "neighbours": {"Ba1": "10 Ga (2 at 3.47, 4 at 3.48 and 4 at 3.52 Å) and 4 Zn at 3.48 Å", "Ba2": "12 Ga at 3.48 to 3.83 Å and 2 Zn at 3.68 Å", "Zn": "3 Ga (2 at 2.54 and 1 at 2.96 Å, the nearest two 121° apart) and 6 Ba (4 at 3.48 and 2 at 3.68 Å)", "Ga1": "6 Ga (2 at 2.65 and 4 at 3.09 Å), 1 Zn at 2.96 Å and 4 Ba at 3.52 Å", "Ga2": "5 Ga (1 at 2.49, 2 at 2.54 and 2 at 3.09 Å) and 4 Ba (1 at 3.47, 2 at 3.48 and 1 at 3.51 Å)", "Ga3": "1 Zn at 2.54 Å, 3 Ga (2 at 2.54 and 1 at 2.65 Å) and 5 Ba (2 at 3.48, 2 at 3.55 and 1 at 3.83 Å)"}, "lowest_mixture_of_other_formulas": [{"formula": "BaGa2", "space_group": "P6/mmm", "share_of_atoms": 0.505, "formation_energy_eV_per_atom": -0.577, "structure_is_from": "the Materials Project"}, {"formula": "BaGa4", "space_group": "I4/mmm", "share_of_atoms": 0.361, "formation_energy_eV_per_atom": -0.509, "structure_is_from": "the Materials Project"}, {"formula": "BaZn13", "space_group": "Fm-3c", "share_of_atoms": 0.135, "formation_energy_eV_per_atom": -0.216, "structure_is_from": "the Materials Project"}], "energy_above_that_mixture_meV_per_atom": 59}, "structure": {"cell": {"a": 4.389, "b": 20.213, "c": 9.163}, "sites": [["Ba", "4a", 0, 0, 0], ["Ba", "4c", 0, 0.2177, 0.25], ["Zn", "4c", 0, 0.5714, 0.25], ["Ga", "4c", 0, 0.4248, 0.25], ["Ga", "8f", 0, 0.1637, 0.6142], ["Ga", "8f", 0, 0.3667, 0.5091]], "relaxed_in": "r²SCAN", "before_relaxation": {"source": "a calculated one from the Alexandria database", "space_group": "Cmcm", "cell": {"a": 4.482, "b": 19.841, "c": 9.299}, "sites": [["Ba", "4a", 0, 0, 0], ["Ba", "4c", 0, 0.216, 0.25], ["Zn", "4c", 0, 0.5702, 0.25], ["Ga", "4c", 0, 0.4229, 0.25], ["Ga", "8f", 0, 0.1689, 0.6128], ["Ga", "8f", 0, 0.3635, 0.5108]]}}, "notes_on_the_results": {"notes": ["No moments survive from a start with parallel spins.", "Its electrons could fill whole bands, but these overlap the next by at least 1.48 eV."]}, "run_times": {"relaxation_and_ground_state": ["The learned potential PET-MAD, first guess at the structure, which DFT may not use (16 atoms): 11 s on 4 vCPUs (AMD EPYC).", "r²SCAN single point, 2 runs (16 atoms): 17 s (80 k-points, light settings) and 22 s (24 k-points, spin-polarised) on 4 vCPUs.", "r²SCAN single point, 2 runs (16 atoms): 10 s (80 k-points, spin-polarised, light settings) and 13 s (240 k-points) on 16 vCPUs (AMD EPYC).", "r²SCAN relaxation (16 atoms, 108 k-points, 5 steps): 16 s on 16 vCPUs (AMD EPYC).", "r²SCAN single point with band energies (16 atoms, 144 k-points, bands at 142 k-points): 29 s on 16 vCPUs (AMD EPYC).", "Together these used 21 vCPU-minutes."]}}